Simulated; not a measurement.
{"formula": "HgIn4P4S", "space_group": "R3m", "property": "point defect", "of": {"defect": "In vacancy", "site": ["In", "3a", 0, 0, 0.5969]}, "method": {"name": "r²SCAN+rVV10 supercell at one k-point, searched from several starting structures in PBEsol, corrected for its size, and set against HSE06's band edges", "program": "VASP 6.6.1, with our DFT code for the band edges and the permittivity, and pydefect 0.10.1 for the correction"}, "notes": ["Charges from +1 to −3 were calculated, in a supercell of 70 atoms whose images lie 11.0 Å apart. There, at one mean-value k-point, away from Γ, VASP relaxed 30 defect structures with PBEsol, and then, with r²SCAN+rVV10, the best at each charge that the defect held. A relaxation stops, often at its first step in the second functional, once it is predicted to gain under 4 meV more in the first or 8 meV in the second, and that gain is counted. One that runs out of steps may have up to 50 meV left. The size correction (after Kumagai and Oba) uses a static permittivity of 13.1 to 15.1 by axis. Of three sites it is on the one that is lowest at a charge of −3, by 0.45 and 0.63 eV in PBEsol. Its other charges were started only there, and on another site its levels may differ. Of the four sites that In has, only three were calculated.", "The remaining notes are on the crystal's structure and ground state.", "Without spin–orbit coupling, a narrow gap in r²SCAN+rVV10 of a compound of Sb, Te, Hg or Tl can be too wide as well as too narrow."], "caution": "Some of these results are doubtful; see the notes after them.", "values": {"host_band_gap_eV": 1.17, "stable_charges": null, "transition_levels": [{"charges": "+1/-1", "above_valence_band_eV": null, "below_conduction_band_eV": null}, {"charges": "-1/-2", "above_valence_band_eV": null, "below_conduction_band_eV": null}, {"charges": "-2/-3", "above_valence_band_eV": 0.94, "below_conduction_band_eV": 0.23}], "formation_energy_with_fermi_level_at_valence_band_top_eV": {"+1": 2.16, "-1": null, "-2": 4.55, "-3": 5.49}, "formation_energy_with_fermi_level_in_mid_gap_eV": null, "growth_for_these_energies": {"favours_the_defect": "most", "chemical_potentials_from_elements_at_0_K_eV": {"In": -0.7}, "in_equilibrium_with": ["the phases into which the crystal would decompose, in its place", "elemental P", "solid InP from the Materials Project"]}, "unpaired_electrons": {"+1": 0, "-1": 0, "-2": 1, "-3": 0}}, "structure": {"cell": {"a": 4.158, "c": 51.099}, "sites": [["Hg", "3a", 0, 0, 0], ["In", "3a", 0, 0, 0.1974], ["In", "3a", 0, 0, 0.3976], ["In", "3a", 0, 0, 0.5969], ["In", "3a", 0, 0, 0.7975], ["P", "3a", 0, 0, 0.0481], ["P", "3a", 0, 0, 0.2474], ["P", "3a", 0, 0, 0.4477], ["P", "3a", 0, 0, 0.8475], ["S", "3a", 0, 0, 0.6455]], "relaxed_in": "r²SCAN+rVV10", "starting_structure": "a calculated one, made by putting other elements into a structure from the Materials Project or the Crystallography Open Database and relaxing it with the learned potential PET-OMat"}, "ground_state": {"method": "r²SCAN+rVV10", "program": "our DFT code", "energy_above_hull_meV_per_atom": 26, "magnetic_order": "none"}, "notes_on_the_results": {"notes": ["Aligned by the mean electrostatic potential, HSE06's valence-band top lies 0.24 eV below r²SCAN+rVV10's, and its conduction-band bottom 0.16 eV above r²SCAN+rVV10's, whose gap is 0.77 eV with the supercell's settings. These values leave out spin–orbit coupling, which narrows the ground state's gap by 0.04 eV. Unless it is said below, a deep level stays put while those edges move, so its depth changes by that edge's shift.", "At a charge of −3, its nearest S (at first 2.48 Å away) moves about 0.25 Å inwards, and its 3 nearest P (at first 2.54 Å away) move about 0.3 Å inwards. At a charge of −2, with one unpaired electron and 53% of the atoms' spin on two P, its nearest S (at first 2.48 Å away) moves about 0.3 Å inwards, and its 3 nearest P (at first 2.54 Å away) move about 0.3 Å inwards. At a charge of +1, one P atom nearby moves 2.6 Å, into the empty site, and then has 1 S at 2.11 Å and 2 P at 2.28 Å.", "At a charge of −1 it or the atoms near it can rearrange, but the best such structure that was found misses being stable by 0.24 eV where it comes nearest: one S atom nearby moves 1.5 Å towards the site, and then has 1 P at 2.15 Å.", "These energies put the crystal 26 meV per atom above its competing phases of other formulas, which is within the functional's error, so it is taken as level with them, which narrows the chemical potentials' range or fixes them.", "The following capture's numbers are only for information, and aren't settled, since the energy of one of its two charges isn't. At a charge of −1 the defect can capture an electron from the conduction-band bottom, which frees 0.61 eV. The atoms then move, by 19.0 amu^½ Å in mass-weighted distance, and give 1.14 eV to phonons, which is more than that, so it gives off no light. Of that relaxation, 0.04 eV is the correction for the cell's size, mostly for the ions' polarisation beyond it. The motion and its forces are only those within the cell. By the forces that set off that motion, the phonons' mean energy is 9 meV, and so the Huang–Rhys factor is 134. The two states' parabolas cross 0.06 eV up, which is the classical barrier to capture without light. Any error in HSE06's gap passes into these energies. This capture is at the level (−1/−2), 0.56 eV above the valence-band top and 0.61 eV below the conduction-band bottom. That isn't among the levels above, since the state at a charge of −1 misses being stable by 0.24 eV where it comes nearest. In that state, one S atom nearby moves 1.5 Å towards the site, and then has 1 P at 2.15 Å.", "At a charge of −1 or above, the vacancy's holes can bond the anions around it in many ways. So further starting structures brought those anions together, or moved one towards the empty site. The most promising new structures, if any, were also relaxed in r²SCAN+rVV10, and count where it finds them clearly lower. A still lower one isn't ruled out. That near the conduction-band bottom, and at so high a charge, (−2/−3) may not lie in the gap at all, given the error of the correction for the cell's size.", "The closed shell at a charge of −1 came out unstable beside a stable open one, from whose structure it wasn't started. So a lower form or spin of it may have been missed, and its energy and levels aren't settled. That charge may be the lowest in mid-gap, so the energy there isn't settled. With the Fermi level at the conduction-band bottom, Hg on In's site and a distant vacancy of Hg together cost 0.8 eV less, so there this vacancy may turn into such a pair.", "These numbers aren't settled, and are only for information. The charges that came out stable are +1, −2 and −3. With the Fermi level at the valence-band top, the formation energy came out at 3.99 eV at a charge of −1. Counted from the valence-band top, the runs put the level (+1/−2) at 0.80 eV. In mid-gap the formation energy came out at 2.74 eV.", "With the Fermi level at the valence-band top, the formation energy is 3.12 eV at a charge of 0. By these runs that charge is never stable.", "At a charge of +1 it has in effect become P on In's site beside a vacancy of P. No barrier to that change was calculated, so a plain vacancy may persist, with other levels. Only the nearest neighbours are listed, so longer bonds may be left out."], "on_the_method": {"known_error": "This sort of defect wasn't checked systematically, but donors' levels deeper than 0.1 eV were 0.4 eV from measured ones on average, and anion vacancies' 0.6 eV; formation energies were 0.5 eV off for Schottky and Frenkel pairs, nearly all in halides, and a like calculation of neutral oxygen vacancies was 0.8 eV off."}}, "run_times": {"this_property": ["Our DFT code, r²SCAN single point, 2 runs (10 atoms): 12 s (49 k-points) and 19 s (196 k-points) on 4 vCPUs (AMD EPYC).", "Our DFT code, r²SCAN single point with band energies, 2 runs (10 atoms, 121 k-points): 11 s (bands at 3 k-points) and 28 s (bands at 72 k-points) on 4 vCPUs (AMD EPYC).", "Our DFT code, HSE06 single point with band energies (10 atoms, 100 k-points, bands at 1 k-point): 29 min on 16 vCPUs (AMD EPYC).", "Our DFT code, r²SCAN single point with band energies (10 atoms, 100 k-points, bands at 4 k-points): 9 s on 4 vCPUs (AMD EPYC).", "Our DFT code, r²SCAN DFPT Γ-point phonons, permittivity and Born charges with their ground state (10 atoms, 121 k-points, 800-point k-mesh for the density and further k-points of its own for the field's response): 1.8 min on 16 vCPUs (AMD EPYC).", "pydefect, finite-size charge corrections, 42 runs: 2 to 9 s each on 4 vCPUs (Intel Xeon), summing to 2.5 min.", "Its runs, timed or not, include those on the perfect crystal, and any on an element, but not those behind its hull of competing phases."]}}